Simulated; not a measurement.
{"material": "amorphous Hf₀.₇Ta₀.₃O₂.₁₅ on monolayer MoS₂", "family": "amorphous insulators on monolayer channels", "design": {"channel": "MoS2", "host": "Hf", "guest": "Ta", "share": 0.3, "nitrogen": 0}, "what": "one cell of amorphous Hf₀.₇Ta₀.₃O₂.₁₅", "formula": "Hf23Ta10O71", "method": "Quenched from the melt with the learned potential PET-MAD, which also gave the vibrations, and relaxed with its cell in r²SCAN (our DFT code). The gap with vibrations is from one snapshot, so its difference from the gap at rest is noisy. A gap is at Γ. It passes over one filled level for every 20 anions, and up to as many empty ones that are spread over fewer than ten atoms. The optical permittivity is from r²SCAN in VASP.", "check_against_measurements": {"summary": "This method failed its check, against 20 barriers for holes by photoemission on MoS₂ and WS₂ of one or more layers. A change of insulator was 1.31 eV off (root mean square), where 0.5 was allowed and predicting no change gives 1.28. The values were 1.0 eV off, and the worst, one each of TiO₂ and ZnO, 2.5 eV. Three changes of channel on silica were 0.95 eV off, against 0.57. Six conduction edges by internal photoemission were from 0.4 eV too low to 1.4 eV too high. These figures are from before hydrogen was tethered to the anions in the melt. The channel's gap, which the barrier for electrons subtracts, is unchecked, as are the density, the permittivity and the bonds.", "properties": {}}, "caveats": ["By our own rule, a cell is partly crystallised if its cations' strongest Bragg peak is over half a perfect crystal's. Glassy ones have 0.15 to 0.4 of it, and some lie between.", "The hybrid's gaps of these glasses can miss those of real films by about 2 eV either way. Silica's is 9.9 eV against a measured 8.9 (Afanas'ev and Stesmans, 2000)."], "quench_ps": 14.1, "partly_crystallised": false, "density_g_cm3": 8.316, "optical_permittivity_zz": 4.098, "gap_ev": {"r2scan": 4.321, "hse06": 5.425, "dielectric_dependent_pbe0": 6.136, "dielectric_dependent_pbe0_with_vibrations": 5.64}, "cations": {"Hf": {"anions_around": 6.522, "median_bond_angstrom": 2.12}, "Ta": {"anions_around": 5.6, "median_bond_angstrom": 1.973}}, "largest_force_left_ev_angstrom": 0.044, "structure_from_learned_potential": {"lattice_angstrom": [[11.223, 0.0, 0.0], [0.0, 11.223, 0.0], [0.0, 0.0, 11.223]], "sites_fractional": [["O", 0.1834, 0.4145, 0.04], ["O", 0.4192, 0.2504, 0.1316], ["O", 0.5554, 0.087, 0.3117], ["O", 0.2912, 0.7594, 0.1332], ["O", 0.3264, 0.0129, 0.5784], ["O", 0.9717, 0.3018, 0.2452], ["O", 0.8483, 0.2468, 0.0477], ["O", 0.3078, 0.5643, 0.9503], ["Hf", 0.6018, 0.4778, 0.8004], ["O", 0.3477, 0.027, 0.2393], ["Hf", 0.2384, 0.5846, 0.1183], ["O", 0.1215, 0.1359, 0.5167], ["O", 0.9092, 0.1921, 0.8179], ["Ta", 0.8272, 0.3205, 0.8833], ["Ta", 0.2879, 0.4039, 0.8867], ["O", 0.4707, 0.572, 0.4905], ["Hf", 0.2232, 0.8915, 0.2385], ["O", 0.3049, 0.2636, 0.6423], ["O", 0.1907, 0.7549, 0.9296], ["O", 0.0749, 0.795, 0.2897], ["Hf", 0.1186, 0.2934, 0.6324], ["Hf", 0.0767, 0.1841, 0.3496], ["Hf", 0.3167, 0.8768, 0.9633], ["O", 0.521, 0.8621, 0.2979], ["O", 0.449, 0.1072, 0.7853], ["O", 0.4267, 0.3406, 0.401], ["Hf", 0.799, 0.3576, 0.2814], ["O", 0.6927, 0.9332, 0.1542], ["O", 0.495, 0.8533, 0.0124], ["O", 0.4905, 0.8325, 0.5388], ["Hf", 0.5043, 0.1961, 0.9299], ["O", 0.1555, 0.3704, 0.7955], ["O", 0.3053, 0.2329, 0.9348], ["O", 0.9169, 0.1033, 0.4058], ["O", 0.471, 0.3732, 0.8846], ["O", 0.232, 0.988, 0.838], ["Hf", 0.5178, 0.0, 0.1574], ["O", 0.918, 0.0124, 0.1691], ["O", 0.2846, 0.8534, 0.4025], ["Hf", 0.5599, 0.7794, 0.8629], ["O", 0.0047, 0.9071, 0.5044], ["O", 0.1853, 0.2286, 0.203], ["O", 0.1978, 0.9787, 0.0715], ["Ta", 0.6805, 0.803, 0.2797], ["Hf", 0.9693, 0.6295, 0.2652], ["Hf", 0.8523, 0.3976, 0.566], ["Hf", 0.9399, 0.9294, 0.3241], ["O", 0.0622, 0.6278, 0.8078], ["O", 0.7585, 0.9385, 0.3787], ["O", 0.6728, 0.2048, 0.8438], ["Ta", 0.5659, 0.6906, 0.5438], ["O", 0.1142, 0.1324, 0.7301], ["Hf", 0.0331, 0.3176, 0.0762], ["Ta", 0.4649, 0.3683, 0.2424], ["O", 0.6583, 0.9081, 0.798], ["O", 0.6502, 0.6791, 0.172], ["O", 0.2029, 0.7595, 0.644], ["O", 0.6974, 0.4204, 0.9549], ["O", 0.5488, 0.405, 0.6493], ["O", 0.6853, 0.7046, 0.4284], ["O", 0.0255, 0.4584, 0.6011], ["O", 0.615, 0.1201, 0.0554], ["Ta", 0.0101, 0.7099, 0.9414], ["Hf", 0.7284, 0.5731, 0.0544], ["O", 0.3784, 0.5006, 0.1979], ["O", 0.0016, 0.8731, 0.9369], ["O", 0.7563, 0.183, 0.2506], ["O", 0.8452, 0.669, 0.9673], ["O", 0.9416, 0.2547, 0.5958], ["Hf", 0.7565, 0.0506, 0.7771], ["Ta", 0.1094, 0.5003, 0.4515], ["O", 0.6012, 0.6498, 0.7066], ["O", 0.8363, 0.0333, 0.9475], ["O", 0.7824, 0.0845, 0.601], ["O", 0.5973, 0.6175, 0.9286], ["O", 0.4029, 0.0525, 0.0153], ["O", 0.3892, 0.7804, 0.8155], ["Ta", 0.7859, 0.0849, 0.1016], ["O", 0.5637, 0.0673, 0.527], ["O", 0.0559, 0.6417, 0.0957], ["Hf", 0.3985, 0.4183, 0.567], ["O", 0.9284, 0.9765, 0.7392], ["Ta", 0.2994, 0.0952, 0.7132], ["O", 0.8566, 0.7685, 0.2611], ["O", 0.1071, 0.0166, 0.3018], ["O", 0.1417, 0.3341, 0.4408], ["O", 0.3368, 0.5048, 0.7386], ["O", 0.0936, 0.1675, 0.0014], ["Hf", 0.1403, 0.7967, 0.4906], ["Hf", 0.7049, 0.1095, 0.4266], ["Ta", 0.2608, 0.1412, 0.0814], ["Hf", 0.244, 0.6627, 0.7812], ["O", 0.0311, 0.6559, 0.4517], ["Hf", 0.4463, 0.9795, 0.4356], ["O", 0.6271, 0.4064, 0.2215], ["O", 0.1321, 0.5332, 0.278], ["O", 0.8518, 0.5116, 0.1771], ["O", 0.2511, 0.5308, 0.5208], ["O", 0.7461, 0.3056, 0.4499], ["Hf", 0.9664, 0.0665, 0.587], ["O", 0.952, 0.4123, 0.9427], ["Hf", 0.0287, 0.0396, 0.876], ["O", 0.9009, 0.4752, 0.4003], ["O", 0.7772, 0.4211, 0.7352]]}, "structure_after_r2scan": {"lattice_angstrom": [[11.206, -0.199, 0.129], [-0.199, 11.278, -0.038], [0.129, -0.038, 11.145]], "sites_fractional": [["O", 0.1856, 0.4155, 0.0421], ["O", 0.4264, 0.2532, 0.1254], ["O", 0.5525, 0.0787, 0.316], ["O", 0.2879, 0.7629, 0.1301], ["O", 0.3214, 0.013, 0.5789], ["O", 0.9724, 0.3028, 0.2432], ["O", 0.8462, 0.2471, 0.0481], ["O", 0.3087, 0.5682, 0.9484], ["Hf", 0.6061, 0.4787, 0.7999], ["O", 0.3434, 0.0322, 0.2254], ["Hf", 0.24, 0.5866, 0.1202], ["O", 0.1228, 0.141, 0.5133], ["O", 0.9052, 0.195, 0.8123], ["Ta", 0.8272, 0.3203, 0.8838], ["Ta", 0.2928, 0.4058, 0.8883], ["O", 0.474, 0.5723, 0.4879], ["Hf", 0.2192, 0.8936, 0.236], ["O", 0.3046, 0.2668, 0.6369], ["O", 0.1897, 0.7537, 0.9242], ["O", 0.0712, 0.7973, 0.2927], ["Hf", 0.1193, 0.2964, 0.6321], ["Hf", 0.0757, 0.1869, 0.3474], ["Hf", 0.3153, 0.8771, 0.9576], ["O", 0.5167, 0.8574, 0.2984], ["O", 0.4457, 0.1177, 0.7822], ["O", 0.4281, 0.3428, 0.3957], ["Hf", 0.8013, 0.3573, 0.2809], ["O", 0.6911, 0.9308, 0.1518], ["O", 0.4906, 0.8531, 0.0144], ["O", 0.4865, 0.8285, 0.5457], ["Hf", 0.5056, 0.1978, 0.9325], ["O", 0.1614, 0.3724, 0.7961], ["O", 0.3031, 0.2329, 0.9364], ["O", 0.9162, 0.1037, 0.4063], ["O", 0.4725, 0.3732, 0.8837], ["O", 0.2288, 0.9889, 0.8346], ["Hf", 0.5148, 0.9964, 0.1549], ["O", 0.9161, 0.015, 0.1715], ["O", 0.2814, 0.8603, 0.4003], ["Hf", 0.5592, 0.7739, 0.8679], ["O", 0.0002, 0.9099, 0.5059], ["O", 0.1896, 0.23, 0.2009], ["O", 0.1918, 0.9749, 0.0661], ["Ta", 0.6767, 0.8037, 0.2783], ["Hf", 0.9687, 0.6304, 0.2697], ["Hf", 0.854, 0.3962, 0.5669], ["Hf", 0.9377, 0.9294, 0.3251], ["O", 0.0631, 0.6186, 0.8077], ["O", 0.7557, 0.9395, 0.3776], ["O", 0.673, 0.2022, 0.845], ["Ta", 0.5662, 0.6921, 0.5481], ["O", 0.1124, 0.1355, 0.73], ["Hf", 0.0336, 0.3153, 0.0716], ["Ta", 0.4667, 0.3737, 0.2366], ["O", 0.658, 0.9051, 0.8038], ["O", 0.6448, 0.6762, 0.1749], ["O", 0.203, 0.7589, 0.6439], ["O", 0.6943, 0.4161, 0.9552], ["O", 0.5566, 0.408, 0.6442], ["O", 0.6847, 0.7107, 0.4305], ["O", 0.0263, 0.4594, 0.604], ["O", 0.6159, 0.1165, 0.0562], ["Ta", 0.0094, 0.7023, 0.9413], ["Hf", 0.7223, 0.564, 0.0627], ["O", 0.3815, 0.5027, 0.1921], ["O", 0.9979, 0.8645, 0.9311], ["O", 0.7548, 0.1822, 0.2519], ["O", 0.8453, 0.6569, 0.972], ["O", 0.9425, 0.2562, 0.5918], ["Hf", 0.7561, 0.0502, 0.7795], ["Ta", 0.1145, 0.5052, 0.4558], ["O", 0.6056, 0.6508, 0.7089], ["O", 0.8401, 0.0336, 0.9484], ["O", 0.7819, 0.0815, 0.6025], ["O", 0.5997, 0.6145, 0.933], ["O", 0.4035, 0.052, 0.0088], ["O", 0.3918, 0.7787, 0.8135], ["Ta", 0.7858, 0.0835, 0.1039], ["O", 0.5641, 0.0642, 0.5353], ["O", 0.0572, 0.641, 0.0968], ["Hf", 0.4049, 0.4184, 0.5668], ["O", 0.9257, 0.9773, 0.7398], ["Ta", 0.2969, 0.1002, 0.7126], ["O", 0.8545, 0.7661, 0.2636], ["O", 0.1063, 0.0193, 0.2997], ["O", 0.1363, 0.3401, 0.436], ["O", 0.3488, 0.506, 0.7394], ["O", 0.0896, 0.1634, 0.0023], ["Hf", 0.1375, 0.8049, 0.4954], ["Hf", 0.7049, 0.1084, 0.4296], ["Ta", 0.2595, 0.1369, 0.0804], ["Hf", 0.2441, 0.6584, 0.7775], ["O", 0.0367, 0.6578, 0.4579], ["Hf", 0.4486, 0.973, 0.4434], ["O", 0.6317, 0.412, 0.2153], ["O", 0.1359, 0.5421, 0.2808], ["O", 0.8524, 0.5118, 0.1791], ["O", 0.2552, 0.5263, 0.53], ["O", 0.7472, 0.3027, 0.4505], ["Hf", 0.9655, 0.0691, 0.5876], ["O", 0.956, 0.4108, 0.9415], ["Hf", 0.0278, 0.0331, 0.877], ["O", 0.9023, 0.4779, 0.401], ["O", 0.7802, 0.4206, 0.7369]]}, "run_times": ["r²SCAN and HSE06 on the channel in our DFT code, 2 runs (3 to 12 atoms): 8 to 30 s each on 16 vCPUs (AMD EPYC, Intel Xeon).", "melt, quench and vibrations of the glass with PET-MAD, 6 runs (104 atoms): 1,465 to 3,469 s each on 4 vCPUs (AMD EPYC, Intel Xeon).", "r²SCAN relaxation of the glass in our DFT code, 6 runs (104 atoms): 164 to 480 s each on 16 vCPUs (AMD EPYC).", "levels of the glass in our DFT code, once with HSE06 and twice with dielectric-dependent PBE0, 6 runs (104 atoms): 425 to 805 s each on 16 vCPUs (AMD EPYC, Intel Xeon).", "melt and quench of the film with PET-MAD, 16 runs (119 atoms): 692 to 2,290 s each on 4 vCPUs (AMD EPYC, Intel Xeon).", "relaxation of the sheet on the film with PET-MAD and D3, 16 runs (155 atoms): 461 to 688 s each on 4 vCPUs (AMD EPYC).", "r²SCAN+rVV10 relaxation of the stack in our DFT code, 16 runs (155 atoms): 71 to 231 s each on 16 vCPUs (AMD EPYC, Intel Xeon)."]}